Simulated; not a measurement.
{"formula": "Co2FeAl", "space_group": "Fm-3m", "property": "vacancy", "of": {"defect": "Al vacancy", "ends_as": "Co on Al's site beside a vacancy of Co", "charge": 0}, "method": {"name": "r²SCAN supercell, relaxed in a fixed cell", "program": "dft", "known_error": "In 25 pure metals the vacancy's energy was 0.3 eV from the measured one on average and up to 1.1 eV off; no alloy or metallic compound was checked, and of magnetic compounds only two oxides, whose O vacancies were 0.3 and 0.9 eV too high."}, "notes": ["It is in a ferromagnetic supercell of 64 atoms that repeats every 9.8 Å.", "In the compound the chemical potential of Al is at most its element's, and wherever it is lower, the vacancy costs less by as much.", "The remaining notes are on the crystal's structure and ground state.", "r²SCAN can give a metal moments that are too large, or that the real one lacks, and can choose the wrong order."], "values": {"formation_energy_with_its_atom_put_in_its_element_eV": 2.88, "the_same_with_no_atom_moved_eV": 4.34, "element_as": "fcc Al (space group Fm-3m)", "change_of_net_moment_muB": 3.0}, "structure": {"cell": {"a": 5.659}, "sites": [["Co", "8c", 0.25, 0.25, 0.25], ["Fe", "4a", 0, 0, 0], ["Al", "4b", 0.5, 0.5, 0.5]], "relaxed_in": "r²SCAN", "starting_structure": "a calculated one from the Materials Project"}, "ground_state": {"method": "r²SCAN", "program": "dft", "energy_above_hull_meV_per_atom": 0, "magnetic_order": "ferromagnetic"}, "notes_on_the_results": {"notes": ["Relaxing moves the nearest atoms: 8 Co by 0.04 to 2.39 Å inwards; 6 Fe by 0.01 Å outwards on average. One Co atom moves into the empty site and leaves its own, so the defect is an antisite beside a vacancy of Co. The distances that shorten by 0.4 Å or more, to under 3.6 Å, are 3 Co–Co from 2.83 to 2.37 Å, 3 Co–Co from 4.00 to 2.43 Å, 1 Co–Co from 4.90 to 2.44 Å and 3 Co–Fe from 4.69 to 2.89 Å.", "A learned potential (PET-OMat) gave DFT its first guess. It also pushed the atoms around this vacancy to look for other minima, and the lowest that it reached in that way led DFT to the form that counts. Such a search can miss a still lower one. Also relaxed: the same site from its first guess, 1.27 eV higher (its largest move is Co's 0.08 Å)."]}, "run_times": {"this_property": ["The learned potential PET-OMat, relaxations of a supercell with a vacancy (63 atoms, 1 defect position): 30 s on 16 vCPUs (Intel Xeon).", "r²SCAN relaxation in a fixed cell, 3 runs (3×3×3 k-mesh, spin-polarised): from 3.6 min (63 atoms, 4 steps) to 20 min (63 atoms, 5 steps) on 16 vCPUs, summing to 34 min.", "r²SCAN single point, 2 runs (4 atoms, spin-polarised): 3 s (432 k-points) and 8 s (3,456 k-points) on 4 vCPUs (AMD EPYC).", "r²SCAN single point, 2 runs (63 atoms, spin-polarised): 2.3 min (3×3×3 k-mesh) and 13 min (6×6×6 k-mesh) on 16 vCPUs (AMD EPYC).", "Together these used 13 vCPU-hours.", "Its runs, timed or not, include those on the perfect crystal, but not any shared ones behind its element's energy."]}}